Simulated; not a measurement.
{"formula": "ZrTi5Rh6", "space_group": "Cmmm", "property": "electric field gradients and quadrupole couplings", "method": {"name": "r²SCAN", "program": "dft", "known_error": "In our tests on 74 crystals, none a known magnet or with a U, 83 quadrupole couplings lay typically 10% from the measured ones, but small ones can be far off, and in four salts with nearly degenerate d orbitals Fe's Mössbauer splittings were mostly 1.6 to 3 times too large."}, "notes": ["The gradients are for atoms at rest. Vzz is the tensor's principal value of largest size. A coupling is the size of eQVzz/h, for the isotope's tabulated quadrupole moment Q (Stone, IAEA, INDC(NDS)-0833, 2021). A site's number counts its element's sites in the structure's order.", "The gradients are those of the magnetic state, whose order, uneven filling of the orbitals or slight distortion can give a site a gradient or an asymmetry that the structure's symmetry forbids. Where it makes a site's atoms differ, the largest is given. An NQR line leaves out the hyperfine field of that order, which would split it.", "The remaining notes are on the crystal's structure and ground state.", "r²SCAN can give a metal moments that are too large, or that the real one lacks, and can choose the wrong order."], "caution": "Some of these results are doubtful; see the notes after them.", "values": {"sites": {"Zr": {"Vzz_1e21_V_per_m2": -4.19, "asymmetry": 0.1, "isotope": "91Zr", "quadrupole_coupling_size_MHz": 17.9, "highest_NQR_line_MHz": 5.34}, "Ti1": {"Vzz_1e21_V_per_m2": -0.77, "asymmetry": 0.5, "Vzz_axis": "along b", "isotope": "49Ti", "quadrupole_coupling_size_MHz": 4.59, "highest_NQR_line_MHz": 0.957}, "Ti2": {"Vzz_1e21_V_per_m2": -0.66, "asymmetry": 0.16, "Vzz_axis": "along c", "isotope": "49Ti", "quadrupole_coupling_size_MHz": 3.92, "highest_NQR_line_MHz": 0.837}, "Ti3": {"Vzz_1e21_V_per_m2": -0.6, "asymmetry": 0.8, "Vzz_axis": "along a", "isotope": "49Ti", "quadrupole_coupling_size_MHz": 3.6, "highest_NQR_line_MHz": 0.717}, "Rh1": {"Vzz_1e21_V_per_m2": -2.08, "asymmetry": 0.94}, "Rh2": {"Vzz_1e21_V_per_m2": 1.54, "asymmetry": 0.8}}}, "structure": {"cell": {"a": 4.216, "b": 12.6, "c": 6.913}, "sites": [["Zr", "2a", 0, 0, 0], ["Ti", "2d", 0, 0, 0.5], ["Ti", "4i", 0, 0.3225, 0], ["Ti", "4j", 0, 0.3339, 0.5], ["Rh", "4l", 0, 0.5, 0.2702], ["Rh", "8n", 0, 0.168, 0.2751]], "relaxed_in": "r²SCAN", "starting_structure": "a calculated one from the Alexandria database"}, "ground_state": {"method": "r²SCAN", "program": "dft", "energy_above_hull_meV_per_atom": 31, "magnetic_order": "ferromagnetic"}, "notes_on_the_results": {"notes": ["At Zr, Rh1 and Rh2, a coarser mesh of k-points may change the gradient by up to a quarter, or by 0.04 × 10²¹ V/m² where it is small.", "Where the asymmetry is near 1, Vzz's sign and axis say little."]}, "run_times": {"this_property": ["r²SCAN single point with electric field gradients, 2 runs (12 atoms, spin-polarised): 45 s (480 k-points) and 93 s (1,050 k-points) on 16 vCPUs (AMD EPYC)."]}}